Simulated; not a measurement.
{"formula": "Mo0.95Hf0.05Se2", "space_group": "R3m", "property": "random alloy", "of": {"alloy": "Mo1-xHfxSe2", "x": 0.05}, "method": {"name": "r²SCAN+rVV10 on a special quasirandom cell of 60 atoms, at 0 K and without the entropy of mixing", "program": "The DFT code, and icet 4.0 for the arrangement", "known_error": "We have no test on such alloys, and in our tests on eight alloys of two metals, the mixing energy missed the measured or fitted one by 17 meV per atom on average, and by 48 in Cu–Au."}, "notes": ["In our tests two codes' mixing energies differed by up to 1.3 meV per atom, which here would be 0.08 eV in the interaction parameter.", "The cell holds a single Hf atom, so it shows an isolated impurity and no clusters.", "The distances are means over each shared site's 6 nearest atoms.", "The formation energy is relative to bcc Mo, hcp Hf and trigonal Se.", "Our list of phases has no other structure of this formula, so none was compared."], "structure": {"cell": {"a": 3.334, "c": 19.365}, "sites": [[{"Mo": 0.95, "Hf": 0.05}, "3a", 0, 0, 0], ["Se", "3a", 0, 0, 0.2483], ["Se", "3a", 0, 0, 0.4185]], "relaxed_in": "r²SCAN+rVV10", "starting_structure": "one between the relaxed MoSe2 and HfSe2, both begun in the structure of MoSe2, which is a calculated one from the Open Quantum Materials Database"}, "values": {"mixing_energy_meV_per_atom": 15.3, "interaction_parameter_eV_per_shared_site": 0.969, "formation_energy_eV_per_atom": -0.768, "density_g_per_cm3": 6.9, "volume_Å3_per_atom": 20.71, "volume_above_vegards_law_percent": -0.7, "mean_nearest_neighbour_distances_Å": {"Mo–Se": 2.53, "Hf–Se": 2.62}}, "ground_state": {"method": "r²SCAN+rVV10", "program": "dft", "energy_above_hull_meV_per_atom": 25}, "notes_on_the_results": {"notes": ["The cell has no gap in r²SCAN+rVV10, so HSE06 wasn't run.", "By a learned potential, HfSe2 would distort in this structure and gain 6 meV per atom. Its energy and volume leave that out, while the alloy's cell was free to distort, so the mixing energy may be too low, and the departure from Vegard's law may be the distortion's.", "Among measured and predicted phases the hull is of MoSe2 (R3m) and HfSe2 (P-3m1), and lies 10 meV per atom below the end members in this structure, from which the mixing energy is taken.", "The mixing energy takes the end members on the cell's own k-points, and would be 15.3 meV per atom with them on their usual meshes. In our tests on small cells of metals, the k-points left errors of up to 4 meV per atom in the mixing energy.", "Neither end member was found to have moments, and the cell was calculated without spin. Another cell, which was started with parallel spins on Hf, gave a mixing energy of 15.3 meV per atom, at x = 0.05.", "The structure is the supercell's average, in MoSe2's symmetry, and the atoms lie up to 0.11 Å from its sites. A learned potential took the relaxation's first steps, and DFT finished it."]}, "run_times": {"this_property": ["r²SCAN+rVV10 single point, 7 runs (3 atoms): from 5 s (196 k-points, spin-polarised) to 81 s (1,920 k-points) on 4 vCPUs (AMD EPYC), summing to 3.0 min.", "r²SCAN+rVV10 single point, 3 runs (60 atoms): from 3.0 min (48 k-points) to 15 min (48 k-points, spin-polarised) on 16 vCPUs (AMD EPYC), summing to 28 min.", "r²SCAN+rVV10 single point (60 atoms, 96 k-points, spin-polarised): 11 min on 32 vCPUs (AMD EPYC).", "r²SCAN+rVV10 relaxation, 5 runs (3 atoms): from 3 s (196 k-points, 2 steps) to 17 s (256 k-points, 6 steps) on 4 vCPUs (AMD EPYC), summing to 45 s.", "r²SCAN+rVV10 relaxation, 3 runs (60 atoms, 3×3×3 k-mesh, 6 steps): from 4.4 min to 9.1 min (spin-polarised) on 16 vCPUs (AMD EPYC), summing to 22 min.", "r²SCAN+rVV10 single point with band energies, 6 runs (3 atoms): from 3 s (196 k-points, bands at 19 k-points) to 13 s (338 k-points, bands at 181 k-points) on 4 vCPUs (AMD EPYC), summing to 45 s.", "The learned potential PET-MAD, first guess at the structure, which DFT may not use (3 atoms): 11 s on 4 vCPUs (AMD EPYC).", "The learned potential PET-OMat, relaxations of the shaken end members, with the choice of their supercell (60 atoms): 93 s on 4 vCPUs (AMD EPYC).", "icet and the learned potential PET-OMat, search for a special quasirandom structure, and its relaxation to start DFT from (60 atoms): 38 s on 4 vCPUs (AMD EPYC).", "Together these used 20 vCPU-hours.", "Its runs, timed or not, include those on its pure end members."]}}